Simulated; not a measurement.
{"formula": "C6H6MnN4S2", "space_group": "P2_1/c", "property": "refractive index and optical absorption", "method": {"name": "r²SCAN+rVV10 by independent particles, moved to HSE06's gap, without excitons, local fields, phonons or spin–orbit coupling", "program": "dft", "known_error": "We have no test on magnets, and in our tests on 54 other crystals with direct gaps over 1.2 eV, it missed the refractive index measured below the gap by 3% on average."}, "notes": ["In a magnet one shift for all transitions is crude, and those within an ion's own shell, which colour many such crystals, are missing. Local fields would lower the index and the absorption most for light polarised perpendicular to its layers. In our tests on four layered semiconductors, that index less the one within the layers was 0.2 to 0.6 too high, so a large birefringence may be half the real one, and a small one many times too small or of the wrong sign.", "The onsets share the error of HSE06's gap. We have no test on such salts of divalent manganese, and in our tests on ten ionic halides without moments, to which it gave 4 to 6 eV, HSE06 was 1.1 to 2.6 eV narrower than the measured band gap.", "Coordinates of k are in the reciprocal axes of the conventional cell.", "The remaining notes are on the crystal's structure and ground state.", "Without a U, the gap in r²SCAN+rVV10 of a compound with moments on an open d shell can be several times too narrow.", "r²SCAN+rVV10 can choose the wrong magnetic order, or give one to a crystal that really has none."], "values": {"refractive_index_at_long_wavelengths": 1.77, "electronic_permittivity": 3.13, "refractive_index_at_589_nm": 1.81, "refractive_index_at_589_nm_by_polarisation": {"along c": 1.64, "along b": 1.87, "perpendicular to the bc plane": 1.91}, "birefringence_at_long_wavelengths": 0.245, "birefringence_at_589_nm": 0.268, "abbe_number": 28, "onset_of_direct_absorption_at_1_per_μm_eV": 4.5, "onset_above_band_gap_eV": 0.03, "onset_of_direct_absorption_at_10_per_μm_eV": 4.69, "direct_absorption_at_589_nm_per_μm": 0, "efficiency_of_an_ideal_solar_cell_0.5_μm_thick_by_direct_absorption_percent": 0.0}, "structure": {"cell": {"a": 8.885, "b": 8.873, "c": 13.722, "beta": 113.6}, "sites": [["Mn", "4e", 0.0146, 0.0496, 0.3884], ["C", "4e", 0.1383, 0.7203, 0.3463], ["C", "4e", 0.1416, 0.6068, 0.609], ["C", "4e", 0.2069, 0.0424, 0.1117], ["C", "4e", 0.3069, 0.0928, 0.6041], ["C", "4e", 0.3512, 0.2952, 0.8887], ["C", "4e", 0.4828, 0.7461, 0.5849], ["N", "4e", 0.0908, 0.727, 0.6056], ["N", "4e", 0.1072, 0.6577, 0.8657], ["N", "4e", 0.167, 0.0543, 0.5638], ["N", "4e", 0.2168, 0.1678, 0.3652], ["H", "4e", 0.1311, 0.1248, 0.1304], ["H", "4e", 0.2082, 0.0693, 0.0343], ["H", "4e", 0.332, 0.0472, 0.1727], ["H", "4e", 0.3968, 0.6694, 0.0358], ["H", "4e", 0.4615, 0.6405, 0.5403], ["H", "4e", 0.4649, 0.729, 0.6584], ["S", "4e", 0.1795, 0.5498, 0.3211], ["S", "4e", 0.4944, 0.1465, 0.6519]], "relaxed_in": "r²SCAN+rVV10", "starting_structure": "a measured one from the Crystallography Open Database"}, "ground_state": {"method": "r²SCAN+rVV10", "program": "dft", "energy_above_hull_meV_per_atom": 245, "magnetic_order": "antiferromagnetic"}, "notes_on_the_results": {"notes": ["Every transition is moved up by 1.55 eV, which makes the least direct gap 4.48 eV, as in HSE06. That is also its band gap, to within 0.02 eV.", "The transition across r²SCAN+rVV10's least direct gap, at the zone-boundary point k = (0.5, 0, 0), is weak: its Kane energy 2|p|²/m is 0.01 eV, as a mean over polarisations. Several states lie at each end, and the Kane energy is summed over those at one end. The first transition at that point whose mean Kane energy is 1 eV or more lies 0.79 eV higher.", "Some polarisation reaches 1 per μm at 4.48 eV, and at 4.60 eV all of them do, a spread of 0.12 eV. The first polarisation lies along b and the last at 7° from a, 90° apart.", "Up to 11 eV, the mean ε₂, smoothed by 0.1 eV, has peaks of 0.70 at 4.7 eV, 2.7 at 5.7 eV, 3.7 at 6.9 eV and 3.8 at 9.8 eV.", "The remaining notes are on the crystal's structure and ground state.", "Its volume ends 5% smaller than in the measured structure from which it began. The calculation leaves out thermal and zero-point expansion."]}, "run_times": {"this_property": ["HSE06 single point with band energies (76 atoms, 8 k-points, bands at 4 k-points, spin-polarised): 2.0 min on 32 vCPUs (AMD EPYC).", "r²SCAN+rVV10 single point with independent-particle optics (76 atoms, 48 k-points, 390 bands, k·p interpolation between the k-points, spin-polarised): 5.6 min on 16 vCPUs (AMD EPYC).", "r²SCAN+rVV10 single point with independent-particle optics (76 atoms, 48 k-points, 1 k-point for the optics, 135 empty bands, spin-polarised): 6.8 min on 16 vCPUs (AMD EPYC).", "Together these used 4.4 vCPU-hours."]}}